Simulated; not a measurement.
{"formula": "BaZnSn2F8", "space_group": "P-1", "property": "one free layer's structure and bands, and the energy to peel it off the crystal", "method": {"name": "r²SCAN+rVV10, with HSE06 for the gap that is marked so", "program": "dft", "known_error": "In our tests its exfoliation energies lay within the wide scatter of measurements for three crystals and 35% under the one measurement for a fourth, the gaps of 11 monolayers were on average a fifth narrower than tunnelling spectra give on a substrate (which itself narrows them), and the ionisation energies of three dichalcogenides were within 0.15 eV of the usual values on a substrate, so that with the narrow gaps their affinities came out 0.4 to 0.6 eV too large, while wide-gap BN's ionisation energy was 1.5 eV too small. Those tests were all without HSE06."}, "notes": ["Here k is in the reciprocal vectors of the layer's cell.", "The layer's other figures leave out spin–orbit coupling.", "The layer was relaxed with about 14 Å of vacuum between its images, keeping its symmetry, and wasn't tested for distortions or unstable vibrations. Its cell is converged to about 0.3% by its stress, with any steps made between relaxations in fixed cells.", "The space group and the ground state are the bulk crystal's, as are the sizes of the errors in the later notes, though their warnings about the method hold for the layer too.", "The remaining notes are on the crystal's structure and ground state.", "The gap of a halide in r²SCAN+rVV10 is typically 25 to 35% too narrow, by our tests."], "caution": "Some of these results are doubtful; see the notes after them.", "values": {"exfoliation_energy_meV_per_Å2": 29.4, "exfoliation_energy_meV_per_atom": 75, "exfoliation_energy_without_relaxing_the_layer_meV_per_Å2": 45.5, "layer_band_gap_eV": 5.02, "layer_gap_is_direct": null, "layer_least_direct_gap_eV": 5.04, "layer_least_direct_gap_at": "k = (0.5, 0)", "layer_band_gap_hse06_eV": 5.67, "layer_band_gap_with_spin_orbit_eV": 4.99, "layer_ionisation_energy_eV": 6.64, "layer_electron_affinity_eV": 1.62, "layer_magnetic_order": "none", "layer_thickness_between_outermost_nuclei_Å": 4.86, "layer_strain_when_freed_percent": {"least": -2.4, "greatest": -0.6}, "layer_spacing_in_the_crystal_Å": 6.03, "shortest_contact_between_layers_Å": 2.55}, "structure": {"free_layer": {"layer_group_in_its_standard_setting": "p-1", "cell": {"a": 4.386, "b": 6.952, "gamma": 103.8}, "columns": ["element", "x", "y", "height_Å"], "atoms": [["Ba", 0.0, 0.0, 0.0], ["Zn", 0.0, 0.5, 0.0], ["Sn", 0.4106, 0.6708, -2.43], ["Sn", 0.5894, 0.3291, 2.43], ["F", 0.5099, 0.9688, -1.854], ["F", 0.9204, 0.6899, -1.701], ["F", 0.1144, 0.3483, -1.423], ["F", 0.4179, 0.6841, -0.304], ["F", 0.582, 0.3159, 0.304], ["F", 0.8856, 0.6518, 1.423], ["F", 0.0796, 0.3101, 1.701], ["F", 0.4901, 0.0312, 1.854]], "relaxed_in": "r²SCAN+rVV10"}, "bulk_crystal": {"cell": {"a": 4.446, "b": 6.038, "c": 7.099, "alpha": 93.69, "beta": 75.26, "gamma": 91.35}, "sites": [["Ba", "1a", 0, 0, 0], ["Zn", "1b", 0, 0, 0.5], ["Sn", "2i", 0.3939, 0.5768, 0.2871], ["F", "2i", 0.0586, 0.766, 0.6608], ["F", "2i", 0.0573, 0.2865, 0.7211], ["F", "2i", 0.4212, 0.9409, 0.3227], ["F", "2i", 0.4898, 0.2873, 1.0001]], "relaxed_in": "r²SCAN+rVV10", "starting_structure": "a calculated one from the Alexandria database"}}, "ground_state": {"method": "r²SCAN+rVV10", "program": "dft", "energy_above_hull_meV_per_atom": 74, "magnetic_order": "none"}, "notes_on_the_results": {"notes": ["The layer's gap comes out indirect, with its valence top at k = (0.5, 0) and its conduction bottom at k = (0.5, −0.5), but by under 0.1 eV, too little for the method to settle.", "In HSE06, by the DFT code, at the same positions and without spin–orbit coupling, the layer's gap is 5.67 eV, direct or nearly so. The crystal's gap in HSE06 is 4.62 eV.", "In the DFT code's r²SCAN+rVV10, the layer's gap is 4.99 eV with spin–orbit coupling and 5.02 eV without.", "The shortest contact between the crystal's layers is Sn–F, which may be partly a chemical bond, unlike those in the van der Waals crystals of our tests.", "The remaining notes are on the crystal's structure and ground state.", "The crystal's relaxation moved far from the starting structure."]}, "run_times": {"this_property": ["r²SCAN+rVV10 single point, 12 runs (12 atoms, 100 k-points): 7 to 10 s each on 16 vCPUs (AMD EPYC), summing to 96 s.", "r²SCAN+rVV10 single point, 3 runs (12 atoms, cell with vacuum): from 11 s (15 k-points) to 17 s (24 k-points) on 4 vCPUs (AMD EPYC), summing to 42 s.", "r²SCAN+rVV10 relaxation in a fixed cell, 6 runs (12 atoms, 20 k-points, cell with vacuum): from 10 s (6 steps) to 16 s (9 steps) on 16 vCPUs (AMD EPYC), summing to 75 s.", "r²SCAN+rVV10 single point with band energies, 4 runs (12 atoms, cell with vacuum): from 15 s (20 k-points, bands at 78 k-points) to 21 s (20 k-points, bands at 68 k-points) on 16 vCPUs (AMD EPYC), summing to 74 s.", "HSE06 single point with band energies (12 atoms, 15 k-points, bands at 3 k-points, cell with vacuum): 15 s on 32 vCPUs (AMD EPYC).", "HSE06 single point with band energies (12 atoms, 32 k-points, bands at 3 k-points): 24 s on 16 vCPUs (AMD EPYC).", "r²SCAN+rVV10+SOC single point with band energies (12 atoms, 15 k-points, bands at 12 k-points, cell with vacuum): 15 s on 16 vCPUs (AMD EPYC).", "Together these used 87 vCPU-minutes."]}}